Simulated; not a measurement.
{"formula": "BaSrMnWO6", "space_group": "F-43m", "property": "effective masses", "method": {"name": "r²SCAN+U without spin–orbit coupling or phonons, as the bare bands' conductivity masses, averaged over each edge's carriers at 300 K", "program": "The DFT code and BoltzTraP2 26.3.1"}, "notes": ["The distance to the next band is the least at one k-point, among the states within 0.1 eV of the edge.", "The masses are averaged over magnetic domains.", "Spin–orbit coupling on its heavy atoms can change the masses markedly.", "The moments are held in their order, which a real crystal may have lost at 300 K. Another order, even of nearly the same energy, can halve or double a heavy mass.", "These masses can depend strongly on the U, and with the same U two codes differed by a quarter in one of our tests. Real carriers in such a crystal may hop as small polarons, which are left out.", "The remaining notes are on the crystal's structure and ground state.", "In our tests on oxides of divalent Mn or Ni, the gap in r²SCAN with a U was mostly too narrow, by up to 1.8 eV.", "r²SCAN+U can choose the wrong magnetic order, or give one to a crystal that really has none."], "caution": "Some of these results are doubtful; see the notes after them.", "values": {"electron_mass_mₑ": 1.8, "electron_density_of_states_mass_mₑ": 4.4, "effective_density_of_conduction_states_at_300_K_per_cm3": 2.3e+20, "distance_to_the_next_conduction_band_of_its_spin_eV": 0.24, "hole_mass_mₑ": 10, "hole_density_of_states_mass_mₑ": 16, "effective_density_of_valence_states_at_300_K_per_cm3": 1.7e+21, "distance_to_the_next_valence_band_of_its_spin_eV": 0.0}, "structure": {"cell": {"a": 8.142}, "sites": [["Ba", "4a", 0, 0, 0], ["Sr", "4b", 0.5, 0.5, 0.5], ["Mn", "4c", 0.25, 0.25, 0.25], ["W", "4d", 0.75, 0.75, 0.75], ["O", "24g", 0.5141, 0.25, 0.25]], "relaxed_in": "r²SCAN+U (U = 1.7 eV on Mn and 3 eV on W)", "starting_structure": "a calculated one from the Materials Project"}, "ground_state": {"method": "r²SCAN+U", "program": "dft", "energy_above_hull_meV_per_atom": 19, "magnetic_order": "antiferromagnetic"}, "notes_on_the_results": {"notes": ["The magnetic cell is twice as large as the crystal's primitive cell. That folds the bands, so the next band can be the same one, brought from another wavevector."], "on_the_method": {"known_error": "We have no test on magnets or on bands as narrow as its holes', whose masses depend strongly on the functional and the U, and whose real carriers often hop as small polarons."}}, "run_times": {"this_property": ["r²SCAN+U single point with band energies, 6 runs (20 atoms, 256 k-points, spin-polarised): from 36 s (bands at 14 k-points) to 2.6 min (bands at 320 k-points) on 16 vCPUs (AMD EPYC), summing to 9.2 min.", "BoltzTraP2, band interpolation and Boltzmann transport (20 atoms, 12 bands, 444 irreducible k-points): 18 s on 4 vCPUs (Intel Xeon).", "Together these used 2.5 vCPU-hours."]}}